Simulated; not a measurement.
{"formula": "Rb3TiBr7", "space_group": "Cm", "property": "spin–orbit splittings at the band edges", "method": {"name": "r²SCAN with spin–orbit coupling", "program": "dft", "known_error": "In our tests on 11 semiconductors with no atom heavier than tellurium, r²SCAN's split-off energies were typically 5% under the measured ones (in Carrier and Wei, arXiv:cond-mat/0403409), while its gaps are usually too narrow, and its spin splittings have had only one test against measurement (Sakano et al., arXiv:1205.3005)."}, "notes": ["The bands, and so the gap, were made self-consistent with spin–orbit coupling, with no atom moved.", "Coordinates of k are in the reciprocal axes of the conventional cell.", "The remaining notes are on the crystal's structure and ground state.", "The gap of a halide in r²SCAN+rVV10 is typically 25 to 35% too narrow, by our tests."], "caution": "Some of these results are doubtful; see the notes after them.", "values": {"r²SCAN_gap_without_the_coupling_eV": 1.75, "r²SCAN_gap_with_the_coupling_eV": 1.66, "valence_top_at": "near k = (0.11, 0, −0.06)", "conduction_bottom_at": "Γ", "valence_spin_splitting_meV": 25, "valence_spin_splitting_coefficient_α_eV_Å": 0.17, "conduction_spin_splitting_meV": 0, "conduction_spin_splitting_coefficient_α_eV_Å": "under 0.05"}, "structure": {"cell": {"a": 9.337, "b": 10.018, "c": 8.841, "beta": 108.59}, "sites": [["Rb", "2a", 0, 0, 0], ["Rb", "4b", 0.0766, 0.2669, 0.5374], ["Ti", "2a", 0.4897, 0, 0.0536], ["Br", "2a", 0.363, 0, 0.2777], ["Br", "2a", 0.6065, 0, 0.8344], ["Br", "2a", 0.8809, 0, 0.5998], ["Br", "4b", 0.1667, 0.3232, 0.1989], ["Br", "4b", 0.3068, 0.1749, 0.9048]], "relaxed_in": "r²SCAN+rVV10", "starting_structure": "a calculated one from the Alexandria database"}, "ground_state": {"method": "r²SCAN+rVV10", "program": "dft", "energy_above_hull_meV_per_atom": 84, "magnetic_order": "none"}, "notes_on_the_results": {"notes": ["Without the coupling, the conduction edge at Γ has three levels within 200 meV. With it, the second pair of levels there lies 63 meV higher than the first, and the third 209 meV higher. The closest fit to one threefold level has a split-off energy of 52 meV. That doesn't count as a value, since unrelated levels can fit an energy so far under their spread by chance.", "Without the coupling, the valence edge isn't a threefold level that lies clear of the other bands, so it gets no split-off energy.", "Spins at the valence edge: the band's two branches lie 25 meV apart. The edge lies 0.077 Å⁻¹ from Γ, where time reversal makes them meet, and 3.7 meV higher than the band there. Near Γ they part by 2αk, with a linear coefficient α of 0.17 eV Å along [3 0 −1] and next to nothing across it. The spins keep mostly to one axis, along [0 1 0]. Their component along it makes up 99% of their squared length, with each direction of k weighted by its splitting squared. Rashba's pattern makes up 62% of the spins' squared length, with the same weights.", "Spins at the conduction edge: the band's two branches lie within 1 meV of each other. Near Γ they have no splitting that is linear in k, or one with a coefficient under 0.05 eV Å. The fit gives about 0.014, which is too small to be resolved here."]}, "run_times": {"this_property": ["r²SCAN single point, 2 runs (11 atoms): 10 s (30 k-points) and 23 s (96 k-points) on 4 vCPUs (Intel Xeon).", "r²SCAN single point with band energies (11 atoms, 30 k-points, bands at 44 k-points): 13 s on 16 vCPUs (Intel Xeon).", "r²SCAN single point with band energies (11 atoms, 30 k-points, bands at 21 k-points): 25 s on 4 vCPUs (Intel Xeon).", "r²SCAN+SOC single point with band energies (11 atoms, 30 k-points, with a search for the band edges over many further k-points): 58 s on 16 vCPUs (Intel Xeon).", "Together these used 23 vCPU-minutes."]}}